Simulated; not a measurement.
{"formula": "Sr2HfO4", "space_group": "I4/mmm", "property": "Seebeck coefficient against doping and temperature", "of": {"carriers": "electrons"}, "method": {"name": "Boltzmann equation at a constant relaxation time, on HSE06's bands with spin–orbit coupling, as our own script fitted them to its levels and r²SCAN's", "program": "The DFT code and BoltzTraP2 26.3.1", "known_error": "In our only tests with gaps over 1 eV in r²SCAN, on three oxides and TiCoSb, whose gaps reach 2.2 eV, it fell short of all 14 measured coefficients, typically by a third."}, "notes": ["BoltzTraP2 interpolated the bands from 198 k-points that symmetry leaves distinct, and misses further points near the edges by about 1 meV.", "Each mass is that of one parabolic band with as many electrons and the same conductivity or Seebeck coefficient.", "While one sign of carrier conducts, the coefficient depends on how the relaxation time changes with energy, and not on its length. The second set of values has scattering in proportion to the density of states, which in doped crystals missed measurements by more, nearly always falling short, and sometimes had the wrong sign.", "The highest power factor is sought among the dopings of 10¹⁷ to 10²¹ per cm³ that give the coefficient the carriers' own sign, and leave the Fermi level within 0.5 eV of the gap.", "Doping only moves the Fermi level in the static crystal's bands, which is crude at 10²¹ per cm³. Phonon drag and polarons are left out, and whether the crystal can be so doped or so heated isn't calculated.", "The remaining notes are on the crystal's structure and ground state.", "The gap in r²SCAN is typically 20 to 30% too narrow, by our tests."], "caution": "Some of these results are doubtful; see the notes after them.", "values": {"net_doping_per_cm3": [1e+18, 1e+19, 1e+20, 1e+21], "seebeck_coefficient_microvolt_per_K": {"300 K": [-503, -307, -126, -24], "600 K": [-582, -384, -191, -47], "900 K": [-626, -428, -233, -71]}, "seebeck_coefficient_with_scattering_by_density_of_states_microvolt_per_K": {"300 K": [-453, -262, -108, -17], "600 K": [-550, -353, -167, -30], "900 K": [-596, -398, -206, -40]}, "seebeck_coefficient_by_axis_microvolt_per_K": {"a": {"300 K": [-504, -308, -126, -23], "600 K": [-581, -383, -190, -45], "900 K": [-624, -426, -231, -67]}, "c": {"300 K": [-447, -251, -104, -43], "600 K": [-634, -440, -283, -85], "900 K": [-733, -536, -344, -130]}}, "conductivity_over_relaxation_time_1e18_per_ohm_m_s": {"300 K": [0.054, 0.54, 5.4, 50], "600 K": [0.053, 0.53, 5.3, 49], "900 K": [0.052, 0.52, 5.2, 48]}, "conductivity_over_relaxation_time_by_axis_1e18_per_ohm_m_s": {"a": {"300 K": [0.081, 0.81, 8.0, 71], "600 K": [0.079, 0.79, 7.8, 70], "900 K": [0.077, 0.77, 7.6, 68]}, "c": {"300 K": [0.0019, 0.018, 0.11, 6.6], "600 K": [0.0017, 0.017, 0.18, 6.7], "900 K": [0.0025, 0.025, 0.28, 7.0]}}, "fermi_level_above_the_conduction_band_bottom_eV": {"300 K": [-0.08, -0.02, 0.06, 0.38], "600 K": [-0.22, -0.1, 0.04, 0.38], "900 K": [-0.38, -0.2, 0.0, 0.37]}, "conductivity_mass_in_electron_masses": {"300 K": [0.52, 0.52, 0.53, 0.57], "600 K": [0.53, 0.53, 0.54, 0.57], "900 K": [0.54, 0.54, 0.54, 0.59]}, "seebeck_mass_in_electron_masses": {"300 K": [1.1, 1.1, 1.0, 0.8], "600 K": [0.99, 0.99, 0.96, 0.79], "900 K": [0.93, 0.93, 0.91, 0.81]}, "highest_power_factor_over_relaxation_time_1e10_W_per_m_K2_s": {"300 K": 8.7, "600 K": 20, "900 K": 33}, "doping_at_that_power_factor_per_cm3": {"300 K": 7e+19, "600 K": 2e+20, "900 K": 3e+20}, "seebeck_coefficient_at_that_power_factor_microvolt_per_K": {"300 K": -151, "600 K": -155, "900 K": -154}, "gap_of_these_bands_eV": 5.26}, "structure": {"cell": {"a": 4.09, "c": 12.745}, "sites": [["Sr", "4e", 0, 0, 0.3526], ["Hf", "2a", 0, 0, 0], ["O", "4c", 0, 0.5, 0], ["O", "4e", 0, 0, 0.1643]], "relaxed_in": "r²SCAN", "starting_structure": "a calculated one from the Materials Project"}, "ground_state": {"method": "r²SCAN", "program": "dft", "energy_above_hull_meV_per_atom": 25, "magnetic_order": "none"}, "notes_on_the_results": {"notes": ["The bands are r²SCAN's, corrected by a fit to HSE06's own levels at 44 k-points. Near the edges the fit misses a point that is left out of it by about 4 meV, on average.", "The bands have a gap of 5.26 eV, against a gap of 4.27 eV in r²SCAN with spin–orbit coupling.", "Within 0.3 eV of their bottom, the conduction bands have minima at Γ (one valley) and at Γ (one valley, 0.15 eV higher).", "The values without an axis are for grains of all orientations side by side. It can conduct under 5% as well along c as it does at best, so the coefficient there is of little use.", "The remaining notes are on the crystal's structure and ground state.", "Another structure of this formula, one from the Materials Project in space group P4_2/ncm, lies 13 meV per atom below the crystal."]}, "run_times": {"this_property": ["r²SCAN+SOC single point with band energies, 3 runs (7 atoms, 100 k-points): from 10 s (bands at 48 k-points) to 17 s (bands at 116 k-points) on 16 vCPUs (AMD EPYC), summing to 37 s.", "r²SCAN+SOC single point with band energies, 3 runs (7 atoms, 100 k-points): from 8 s (bands at 4 k-points) to 12 s (bands at 12 k-points) on 4 vCPUs (AMD EPYC), summing to 30 s.", "Gaussian-process model of a hybrid's correction to the bands, 3 runs: 1 to 2 s each on 4 vCPUs (AMD EPYC), summing to 4 s.", "HSE06+SOC single point with band energies, 2 runs (7 atoms, 75 k-points, light settings): 41 s (bands at 18 k-points) and 44 s (bands at 14 k-points) on 16 vCPUs (AMD EPYC).", "BoltzTraP2, band interpolation and Boltzmann transport (7 atoms, 12 bands, 198 irreducible k-points): 7 s on 4 vCPUs (AMD EPYC).", "BoltzTraP2, band interpolation and search for valleys (7 atoms, 12 bands, 198 irreducible k-points): 4 s on 4 vCPUs (AMD EPYC).", "Together these used 36 vCPU-minutes."]}}